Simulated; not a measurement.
{"formula": "Sr3CaO4", "space_group": "Pm-3m", "property": "lattice thermal conductivity", "of": {"temperature_K": 300}, "method": {"name": "the phonons' Boltzmann equation with three-phonon, four-phonon and isotope scattering, and wave-like tunnelling between branches, on forces from r²SCAN", "program": "The DFT code, phono3py 4.13 and FourPhonon 1.3, with our own scripts for the force constants", "known_error": "In our tests near 300 K, some in PBEsol, crystals that were too anharmonic for this method or had imaginary modes came out at 0.3 to 4 times the measured value."}, "notes": ["Sr and Ca are ordered here on sites with like surroundings, over which a real sample may mix them at random. The conductivity is the ordered model's. Scattering by disorder is left out, so the disordered alloy's may be several times lower, above all where it mixes unlike masses.", "An element's sites are numbered in the order in which the structure lists them.", "Wavevectors q are in the reciprocal axes of the conventional cell.", "The remaining notes are on the crystal's structure and ground state.", "The gap in r²SCAN is typically 20 to 30% too narrow, by our tests."], "caution": "Some of these results are doubtful; see the notes after them.", "values": {"conductivity_W_per_m_K": null}, "structure": {"cell": {"a": 5.082}, "sites": [["Sr", "3c", 0, 0.5, 0.5], ["Ca", "1a", 0, 0, 0], ["O", "1b", 0.5, 0.5, 0.5], ["O", "3d", 0.5, 0, 0]], "relaxed_in": "r²SCAN", "starting_structure": "a calculated one from the Materials Project"}, "ground_state": {"method": "r²SCAN", "program": "dft", "energy_above_hull_meV_per_atom": 37, "magnetic_order": "none"}, "notes_on_the_results": {"notes": ["The conductivity isn't settled, since at 300 K the calculated widths of its phonons are on average 21.7% of their frequencies, counting none as over 100%, and we trust this perturbation theory only up to 8%. Without four-phonon scattering, whose calculated rates are unsure once they are so high, the mean width would be 6.6%. The fitted force constants give no imaginary phonon.", "The solution itself came to 2.66 W/(m K), as a mean over directions. That and the figures below may be far off, and count as no values. In our tests, crystals that were too anharmonic mostly came out at 0.4 to 0.9 times their measured conductivities, but CuI at 4 times. The force constants were fitted to the forces in 62 randomly displaced supercells, with Born charges found by perturbation theory with r²SCAN.", "The heat capacity is 2.25 MJ/(m³ K). In displacements as large as classical thermal motion's, the cubic forces are 14% of the harmonic ones. The strongest bonds set that figure, which says little of a loosely held atom. Over all the modes, most of which carry little heat, the phonons' widths are on average 21.7% of their frequencies, and would be 6.6% without four-phonon scattering. Four-phonon collisions make 31% of the scattering of those that carry the heat.", "Half of the heat is carried by phonons below 41 cm⁻¹, and nine tenths below 271, in a spectrum that reaches 493. Half is carried by free paths of over 60 nm, in modes that hold 0.13% of the heat capacity. Half is carried by phonons that are faster than 3.5 km/s, and half by those that live longer than 11 ps. These medians follow whichever modes still carry the heat, so more scattering can raise them.", "By frequency, in steps of 50 cm⁻¹ from zero, the shares of the heat are 55, 21, 6, 5, 2, 3, 2 and 4%, with 2% above 400. By branch, counted from the lowest at each wavevector, the first 6 carry 38, 23, 15, 0, 1 and 1%, and the other 18 together 22%.", "These are the 8 modes with the largest shares of the heat on this mesh of 1,331 wavevectors, each with its number of equivalent wavevectors, its frequency, speed and lifetime, and their joint share: branch 1 at q = (1/11, 0, 0), ×6, 21 cm⁻¹, 3.5 km/s, 110 ps, 15.8%; branch 2 at q = (1/11, 0, 0), ×6, 21 cm⁻¹, 3.5 km/s, 110 ps, 15.8%; branch 1 at q = (1/11, 1/11, 0), ×12, 30 cm⁻¹, 3.5 km/s, 44 ps, 10.7%; branch 3 at q = (1/11, 1/11, 0), ×12, 52 cm⁻¹, 6.0 km/s, 11 ps, 7.7%; branch 3 at q = (1/11, 1/11, 1/11), ×8, 63 cm⁻¹, 6.0 km/s, 10 ps, 4.3%; branch 1 at q = (2/11, 1/11, 0), ×24, 46 cm⁻¹, 3.3 km/s, 12 ps, 4.2%; branch 3 at q = (1/11, 0, 0), ×6, 38 cm⁻¹, 6.2 km/s, 6.8 ps, 3.1%; branch 1 at q = (2/11, 0, 0), ×6, 41 cm⁻¹, 3.2 km/s, 14 ps, 1.2%. The modes nearest Γ also stand for the longer waves that the mesh misses, so their shares, and those of the lowest frequencies, depend on the mesh. The four-phonon rates are sampled at random, so the lifetime and share of a mode that is scattered mostly that way can be far off.", "It would be 74% higher without four-phonon scattering, the same with one isotope of each element, and the same by relaxation times. The rise without four-phonon scattering is more than those collisions' share suggests, partly since it rests on modes with little other scattering, which are sampled coarsely. Tunnelling between modes gives 16% of it, or 0.43 W/(m K), which is left out of the shares of the heat above. Our own correction for the longest sound waves, which phono3py's mesh samples poorly, gives 18% of the conductivity. In grains of 100 nm, whose walls scatter every phonon, it is 1.67 W/(m K), or 63% as much. Of the heat in those grains, tunnelling aside, half is carried below 64 cm⁻¹ and nine tenths below 360, and the lowest three branches carry 58%. Tunnelling isn't calculated again for the mean values without four-phonon scattering, with one isotope of each element and in grains, but is held at 0.43 W/(m K).", "By the fitted force constants, the lowest optical mode at Γ is 85 cm⁻¹, with 64% of its kinetic energy on O (64% on O2) and 36% on Ca; and the lowest mode of the waves that double the cell, at X, is 93 cm⁻¹, moving the atoms mostly across the wavevector, with 91% of its kinetic energy on Sr.", "At 300 K its phonons are strongly damped. Heat then also shifts their frequencies, which is left out, and can change the value by a third or more.", "A separate calculation of its harmonic spectrum, by frozen waves, found no imaginary mode at its own wavevectors.", "The remaining notes are on the crystal's structure and ground state.", "Another structure of this formula, one from Alexandria in space group Cmmm, lies 11 meV per atom below the crystal."]}, "run_times": {"this_property": ["Drawing of randomly displaced supercells: 1 s on 4 vCPUs (Intel Xeon).", "r²SCAN single point, 64 runs: from 4 s (24 atoms, 2×2×2 k-mesh) to 56 s (40 atoms, 2×2×2 k-mesh) on 4 vCPUs, summing to 18 min.", "r²SCAN single point, 2 runs (40 atoms, 12 k-points): 8 to 10 s each on 16 vCPUs (AMD EPYC).", "r²SCAN DFPT permittivity and Born charges with their ground state (8 atoms, 5×5×5 k-mesh, further k-points of its own for the field's response): 9 s on 4 vCPUs (Intel Xeon 6975P-C).", "phono3py and FourPhonon, phonon Boltzmann transport with three-phonon scattering and randomly sampled four-phonon processes, after a fit of force constants to given forces (8 atoms, 1,331 three-phonon q-points): 78 s on 16 vCPUs (AMD EPYC).", "Together these used 98 vCPU-minutes."]}}